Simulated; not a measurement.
{"formula": "Bi2SeS2", "space_group": "Immm", "property": "large polarons", "method": {"name": "r²SCAN+rVV10, by Fröhlich's model and Feynman's solution of it, from the band masses, the Born charges and the vibrations at Γ, with the response to a field in r²SCAN", "program": "dft", "known_error": "In our tests on six simple semiconductors and halides, the electrons' coupling lay within 20% of the value that follows from measurements in five (listed by Devreese, arXiv:cond-mat/0004497) and was half of it in CuCl (whose measured phonon we took from memory), and holes, edges of d or f bands and compounds of Pb, Bi or Po weren't tested."}, "notes": ["Spin–orbit coupling is left out. Where an edge is made of the levels of Bi or Se, other than s levels, it can change that carrier's mass severalfold, and the other values change with the mass.", "Masses are in electron masses, at the polar phonons' energy from each band edge, and α is the Fröhlich coupling. The model leaves out short-range forces, which can trap a carrier whatever its α.", "Here k is in the reciprocal vectors of the cell that is given.", "The remaining notes are on the crystal's structure and ground state.", "The ground state's two gaps alone don't show whether spin–orbit coupling has inverted the bands.", "Without spin–orbit coupling, the gap in r²SCAN+rVV10 of a compound of Pb, Bi or Po can be far wider than the real one, as it is in PbTe and Bi₂Te₃.", "With spin–orbit coupling a gap in r²SCAN+rVV10 is usually too narrow, unless the bands are inverted, so it needn't be nearer the real one than the gap without."], "caution": "Some of these results are doubtful; see the notes after them.", "values": {"electron_frohlich_coupling": null, "electron_polaron_binding_meV": null, "electron_polaron_mass_m_e": null, "hole_frohlich_coupling": null, "hole_polaron_binding_meV": null, "hole_polaron_mass_m_e": null, "mean_longitudinal_polar_phonon_meV": null}, "structure": {"cell": {"a": 4.084, "b": 5.56, "c": 12.974}, "sites": [["Bi", "4i", 0, 0, 0.1607], ["Se", "2b", 0, 0.5, 0.5], ["S", "4j", 0.5, 0, 0.3082]], "relaxed_in": "r²SCAN+rVV10", "starting_structure": "a calculated one from the Open Quantum Materials Database"}, "ground_state": {"method": "r²SCAN+rVV10", "program": "dft", "energy_above_hull_meV_per_atom": 81, "magnetic_order": "none"}, "notes_on_the_results": {"notes": ["A polar vibration is so soft that the coupling depends on small errors in the forces. The lowest polar one lies at 6i cm⁻¹, and its kinetic energy is 83% Se. Adding (2.5 meV)² to the square of each vibration's energy changes the coupling by more than our limit of 8%.", "ε∞ is 14.70 and ε₀ is too large to be sure of, and 1/ε∞ − 1/ε₀, as a mean over directions, is 0.0668. The longitudinal polar modes that screen most lie between 13 and 32 meV. Of all this, only ε∞ counts as a value.", "Electrons, at the zone-boundary point k = (0.5, 0.5, 0): the conductivity mass is 0.16, and α uses ⟨√m⟩² = 0.21. Summed over the polar modes, α is 0.80, and with a mean phonon of 22 meV the length √(ħ/2mω) is 29.2 Å. The polaron is bound by 17.7 meV, and its mass is 0.19. With the band's anisotropy, the coupling is taken to add to the polaron's mass as α = 1.10 would in a round band. By direction and band, the masses run from about 0.066 to 0.51 or more, so one mass stands for them only roughly. None of these numbers for the electrons counts as a value, since they rest on that soft vibration, and since in r²SCAN+rVV10 another valley at a point near k = (0, 0.15, 1), or a flat stretch of the band, lies within 0.05 eV of their edge, and the model leaves that out.", "Holes, at a point near k = (0.01, 0.58, 0.01): the conductivity mass is 0.23, and α uses ⟨√m⟩² = 0.33. Summed over the polar modes, α is 1.02, and with a mean phonon of 22 meV the length √(ħ/2mω) is 22.9 Å. The polaron is bound by 22.5 meV, and its mass is 0.31. With the band's anisotropy, the coupling is taken to add to the polaron's mass as α = 1.53 would in a round band. By direction and band, the masses run from about 0.089 to 0.96 or more, so one mass stands for them only roughly. None of these numbers for the holes counts as a value, since they rest on that soft vibration, and since in r²SCAN+rVV10 another valley at the zone-boundary point k = (0.5, 0.5, 0), or a flat stretch of the band, lies within 0.05 eV of their edge, and the model leaves that out.", "The lowest vibration at Γ, at 6i cm⁻¹, is too near zero to tell whether the crystal would distort.", "With so narrow a calculated gap, ε∞ and a light band's mass can be far off, and the polarons' values with them.", "The remaining notes are on the crystal's structure and ground state.", "The crystal's relaxation began in space group Pnnm with 10 atoms in the primitive cell, and ended within 0.03 Å of the higher symmetry of space group Immm.", "Another structure of this formula, one built by analogy with a form of Bi₂Te₂Se, in space group R-3m, lies 39 meV per atom below the crystal."]}, "run_times": {"this_property": ["r²SCAN+rVV10 finite-difference Γ-point phonons with their ground state, 2 runs (5 atoms): 42 s (576 k-points) and 62 s (160 k-points) on 16 vCPUs.", "r²SCAN DFPT permittivity and Born charges with their ground state (5 atoms, 160 k-points, 1,960-point k-mesh for the density and further k-points of its own for the field's response): 60 s on 16 vCPUs (AMD EPYC).", "r²SCAN+rVV10 single point with band energies, 6 runs (5 atoms, 64 k-points): from 6 s (bands at 1 k-point) to 15 s (bands at 105 k-points) on 4 vCPUs (Intel Xeon), summing to 56 s.", "r²SCAN+rVV10 single point with band energies (5 atoms, 64 k-points, bands at 393 k-points): 5 s on 16 vCPUs (AMD EPYC).", "Together these used 49 vCPU-minutes."]}}